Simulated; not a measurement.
{"material": "amorphous B₀.₆Zn₀.₄O₀.₇₉N₀.₃₄ on Si", "family": "amorphous insulators on silicon, germanium and other cubic channels", "design": {"channel": "Si", "host": "B", "guest": "Zn", "share": 0.4, "nitrogen": 0.3}, "what": "one periodic stack of amorphous B₀.₆Zn₀.₄O₀.₇₉N₀.₃₄ and Si(001), with two interfaces", "formula": "Zn30B45N29O70Si88", "method": "A stack is periodic, with two abrupt interfaces on Si(001), and has no native oxide, interlayer, hydrogen or fixed charge. The insulator has just enough extra anions to take the electrons of the faces' cut bonds. The insulator was melted and quenched between the faces by the learned potential PET-MAD, with every mass set to 25 u, under restraints that keep the channel whole, its back bonds free of anions, the anions apart and the film unpolarised. Then r²SCAN relaxed it for up to about eight steps at one k-point, with the channel's inner planes held, and lined up the two sides by the potentials at their atoms. The insulator's edges are medians over 6 cells of the glass alone, which PET-MAD quenched and r²SCAN relaxed. They are from PBE0 with 1/ε∞ of exact exchange, in one snapshot of PET-MAD's zero-point and 300 K vibrations. The channel's edges are HSE06's at r²SCAN's lattice, with the valence edge raised as spin–orbit coupling raises r²SCAN's. The code is our DFT code, but for the channel's lattice and spin–orbit shift and the glass's ε∞, which are VASP's.", "check_against_measurements": {"summary": "This method failed its check, against internal photoemission from one group on 12 channels and photoemission from seven groups on silicon. Between channels, a change in the insulator's conduction edge over the channel's valence edge was 0.68 eV off (root mean square), where 0.5 was allowed and predicting no change gives 0.70. A change of insulator was 0.69 eV off for electrons, against 0.64, and 0.87 for holes, against 0.92. Without silica, both were about twice as far off as predicting no change. Against internal photoemission, the conduction edges of insulators other than silica lay 0.5 eV too low on silicon, on average, and 0.5 eV too high on germanium. Barriers for holes were 0.7 eV too high on average, and Al₂O₃'s and HfO₂'s on silicon 0.9 to 2.3 eV too high. Nine of the alloy channels weren't compared, SiGe among them. The channel's gap, which the barrier for electrons subtracts, is unchecked, as are the density, the permittivity and the bonds.", "properties": {}}, "caveats": ["The potential feels no long-range field, and it sets where the ions near the interface end up, and so the interface's dipole. Melting eight pairs again in r²SCAN moved their mean barriers by up to 0.7 eV, and the standard errors leave that out.", "A stack has a gap if r²SCAN gives it over 0.3 eV at its one k-point. The others are averaged in, and the mean is unsound if they are the majority.", "By our own rule, a cell is partly crystallised if its cations' strongest Bragg peak is over half a perfect crystal's. Glassy ones have 0.15 to 0.4 of it, and some lie between.", "The hybrid's gaps of these glasses can miss those of real films by about 2 eV either way. Silica's is 9.9 eV against a measured 8.9 (Afanas'ev and Stesmans, 2000)."], "this_stack": {"electron_barrier_ev": 1.961, "hole_barrier_ev": 2.337, "r2scan_gap_at_one_k_point_ev": 0.419}, "mean_of_all_stacks": {"electron_barrier_ev": 1.732, "hole_barrier_ev": 2.563, "percent_with_a_gap": 60.0}, "partly_crystallised": false, "strongest_bragg_peak_of_the_cations": 0.163, "mean_atom_of_the_channel_faces": {"bonds_to_insulator_anions": 1.938, "bonds_to_insulator_cations": 0.125, "bonds_along_the_face": 0.0, "share_with_under_four_bonds": 0.0}, "largest_force_left_ev_angstrom": 0.185, "quench_ps": 15.0, "structure_from_learned_potential": {"lattice_angstrom": [[10.88, 0.0, 0.0], [0.0, 10.88, 0.0], [0.0, 0.0, 34.753]], "sites_fractional": [["Si", 0.987, 0.9732, 0.3922], ["Si", 0.2842, 0.2657, 0.39], ["Si", 0.0209, 0.5212, 0.3861], ["Si", 0.226, 0.73, 0.3922], ["Si", 0.5119, 0.0117, 0.3916], ["Si", 0.7204, 0.2139, 0.3971], ["Si", 0.4934, 0.4711, 0.393], ["Si", 0.7762, 0.7688, 0.391], ["Si", 0.1304, 0.3702, 0.3528], ["Si", 0.3799, 0.1216, 0.3496], ["Si", 0.125, 0.8714, 0.351], ["Si", 0.3778, 0.6191, 0.3559], ["Si", 0.6304, 0.363, 0.3532], ["Si", 0.8727, 0.1199, 0.3555], ["Si", 0.6252, 0.8713, 0.3533], ["Si", 0.8747, 0.6262, 0.3499], ["Si", 0.9977, 0.2466, 0.3152], ["Si", 0.249, 0.9989, 0.313], ["Si", 0.0004, 0.75, 0.3116], ["Si", 0.2527, 0.4998, 0.3138], ["Si", 0.502, 0.25, 0.312], ["Si", 0.749, 0.999, 0.314], ["Si", 0.4983, 0.7467, 0.3149], ["Si", 0.7481, 0.4964, 0.3137], ["Si", 0.125, 0.125, 0.2739], ["Si", 0.375, 0.375, 0.2739], ["Si", 0.125, 0.625, 0.2739], ["Si", 0.375, 0.875, 0.2739], ["Si", 0.625, 0.125, 0.2739], ["Si", 0.875, 0.375, 0.2739], ["Si", 0.625, 0.625, 0.2739], ["Si", 0.875, 0.875, 0.2739], ["Si", 0.0, 0.0, 0.2348], ["Si", 0.25, 0.25, 0.2348], ["Si", 0.0, 0.5, 0.2348], ["Si", 0.25, 0.75, 0.2348], ["Si", 0.5, 0.0, 0.2348], ["Si", 0.75, 0.25, 0.2348], ["Si", 0.5, 0.5, 0.2348], ["Si", 0.75, 0.75, 0.2348], ["Si", 0.125, 0.375, 0.1957], ["Si", 0.375, 0.125, 0.1957], ["Si", 0.125, 0.875, 0.1957], ["Si", 0.375, 0.625, 0.1957], ["Si", 0.625, 0.375, 0.1957], ["Si", 0.875, 0.125, 0.1957], ["Si", 0.625, 0.875, 0.1957], ["Si", 0.875, 0.625, 0.1957], ["Si", 0.0, 0.25, 0.1565], ["Si", 0.25, 0.0, 0.1565], ["Si", 0.0, 0.75, 0.1565], ["Si", 0.25, 0.5, 0.1565], ["Si", 0.5, 0.25, 0.1565], ["Si", 0.75, 0.0, 0.1565], ["Si", 0.5, 0.75, 0.1565], ["Si", 0.75, 0.5, 0.1565], ["Si", 0.125, 0.125, 0.1174], ["Si", 0.375, 0.375, 0.1174], ["Si", 0.125, 0.625, 0.1174], ["Si", 0.375, 0.875, 0.1174], ["Si", 0.625, 0.125, 0.1174], ["Si", 0.875, 0.375, 0.1174], ["Si", 0.625, 0.625, 0.1174], ["Si", 0.875, 0.875, 0.1174], ["Si", 0.0017, 0.0038, 0.0807], ["Si", 0.2541, 0.2493, 0.0744], ["Si", 0.0054, 0.5009, 0.076], ["Si", 0.2476, 0.7492, 0.0772], ["Si", 0.4956, 0.0005, 0.0786], ["Si", 0.7466, 0.2566, 0.0804], ["Si", 0.504, 0.4948, 0.0765], ["Si", 0.7503, 0.745, 0.0788], ["Si", 0.1317, 0.3778, 0.0336], ["Si", 0.3835, 0.1219, 0.0338], ["Si", 0.1197, 0.8841, 0.0402], ["Si", 0.3754, 0.6196, 0.0389], ["Si", 0.634, 0.3706, 0.0356], ["Si", 0.8775, 0.1341, 0.0456], ["Si", 0.6162, 0.8659, 0.0426], ["Si", 0.8774, 0.6291, 0.0375], ["Si", 0.9772, 0.2649, 0.0014], ["Si", 0.2676, 0.973, 0.9981], ["Si", 0.9595, 0.801, 0.0029], ["Si", 0.2726, 0.4945, 0.9934], ["Si", 0.5572, 0.2004, 0.998], ["Si", 0.7515, 0.9987, 0.0136], ["Si", 0.4773, 0.7622, 0.9997], ["Si", 0.7819, 0.482, 0.9969], ["Zn", 0.3197, 0.0537, 0.5924], ["O", 0.6609, 0.0928, 0.9866], ["N", 0.3971, 0.3607, 0.4115], ["O", 0.3272, 0.8289, 0.6964], ["Zn", 0.8182, 0.9509, 0.9362], ["O", 0.7049, 0.9967, 0.5548], ["N", 0.1873, 0.0782, 0.7306], ["O", 0.0372, 0.5002, 0.9], ["Zn", 0.2648, 0.5798, 0.6465], ["B", 0.1979, 0.8997, 0.5393], ["B", 0.9942, 0.4706, 0.464], ["O", 0.4288, 0.0047, 0.9254], ["Zn", 0.103, 0.1903, 0.8387], ["O", 0.6517, 0.5435, 0.6449], ["B", 0.3472, 0.9142, 0.6692], ["O", 0.7093, 0.0144, 0.486], ["N", 0.709, 0.8426, 0.9095], ["B", 0.4211, 0.3105, 0.5113], ["O", 0.3766, 0.4308, 0.5075], ["B", 0.955, 0.3932, 0.5262], ["B", 0.967, 0.1814, 0.926], ["O", 0.121, 0.2373, 0.7762], ["B", 0.7568, 0.9744, 0.5214], ["Zn", 0.552, 0.4144, 0.6577], ["N", 0.2645, 0.4139, 0.569], ["B", 0.5126, 0.2025, 0.7095], ["B", 0.1754, 0.5331, 0.7212], ["N", 0.8593, 0.4842, 0.6221], ["O", 0.2399, 0.5723, 0.9543], ["Zn", 0.1478, 0.673, 0.5663], ["N", 0.5181, 0.7201, 0.9545], ["B", 0.3161, 0.0271, 0.8486], ["B", 0.3168, 0.8239, 0.6029], ["O", 0.3171, 0.0359, 0.6742], ["Zn", 0.0564, 0.9293, 0.9319], ["B", 0.3299, 0.2964, 0.5752], ["B", 0.5933, 0.6626, 0.4314], ["B", 0.0786, 0.7024, 0.6851], ["O", 0.0636, 0.5088, 0.5879], ["B", 0.1181, 0.7941, 0.8697], ["O", 0.4585, 0.4167, 0.915], ["O", 0.5914, 0.1124, 0.7241], ["B", 0.53, 0.3941, 0.8824], ["O", 0.7485, 0.5408, 0.9561], ["B", 0.0904, 0.1589, 0.7457], ["B", 0.7377, 0.8064, 0.6262], ["O", 0.414, 0.947, 0.4227], ["Zn", 0.6925, 0.6882, 0.9379], ["B", 0.2357, 0.1109, 0.6928], ["N", 0.6483, 0.9092, 0.7316], ["N", 0.5029, 0.4893, 0.767], ["O", 0.068, 0.0531, 0.6231], ["Zn", 0.5706, 0.3844, 0.8029], ["O", 0.8942, 0.2905, 0.681], ["N", 0.0529, 0.8189, 0.6878], ["N", 0.2374, 0.6362, 0.8241], ["O", 0.9752, 0.1741, 0.7325], ["B", 0.5323, 0.9134, 0.6321], ["O", 0.6508, 0.4322, 0.8822], ["B", 0.1815, 0.7524, 0.8062], ["B", 0.9048, 0.0402, 0.8676], ["Zn", 0.3998, 0.4196, 0.7246], ["O", 0.2597, 0.6003, 0.5279], ["B", 0.3867, 0.2751, 0.4443], ["B", 0.2993, 0.6685, 0.8609], ["N", 0.4967, 0.741, 0.4356], ["O", 0.7169, 0.7024, 0.4291], ["O", 0.1709, 0.3356, 0.8583], ["Zn", 0.7813, 0.0593, 0.5979], ["O", 0.2264, 0.7411, 0.8856], ["O", 0.2547, 0.0253, 0.884], ["B", 0.3032, 0.4851, 0.5346], ["O", 0.6774, 0.1953, 0.6188], ["O", 0.8837, 0.4532, 0.5531], ["Zn", 0.9812, 0.9392, 0.6548], ["B", 0.9511, 0.4103, 0.8942], ["O", 0.9476, 0.291, 0.9071], ["O", 0.3995, 0.9378, 0.8397], ["O", 0.8627, 0.4372, 0.8664], ["B", 0.6092, 0.7947, 0.7338], ["O", 0.2751, 0.3813, 0.7855], ["N", 0.8783, 0.8723, 0.4088], ["O", 0.0414, 0.771, 0.9647], ["O", 0.2214, 0.9951, 0.9506], ["O", 0.58, 0.5354, 0.4255], ["O", 0.7319, 0.7596, 0.8441], ["O", 0.6483, 0.6303, 0.7973], ["O", 0.2811, 0.2043, 0.4345], ["B", 0.7462, 0.4026, 0.8584], ["B", 0.4019, 0.8207, 0.4339], ["N", 0.1178, 0.5811, 0.6843], ["Zn", 0.4, 0.6187, 0.9283], ["Zn", 0.3371, 0.1038, 0.766], ["Zn", 0.3438, 0.5534, 0.7886], ["O", 0.0699, 0.3525, 0.5394], ["B", 0.3093, 0.0065, 0.9199], ["O", 0.8698, 0.0739, 0.6819], ["B", 0.5706, 0.0084, 0.7467], ["Zn", 0.7249, 0.9818, 0.6868], ["O", 0.9587, 0.4608, 0.4242], ["N", 0.2821, 0.9005, 0.5719], ["O", 0.4151, 0.2586, 0.5477], ["B", 0.1697, 0.3537, 0.766], ["Zn", 0.2141, 0.6547, 0.4751], ["N", 0.8711, 0.9002, 0.5148], ["B", 0.7616, 0.5715, 0.6302], ["O", 0.2835, 0.1197, 0.8236], ["O", 0.3767, 0.3924, 0.9782], ["Zn", 0.0858, 0.6417, 0.9309], ["O", 0.2028, 0.7854, 0.7707], ["N", 0.9551, 0.1077, 0.8361], ["N", 0.6098, 0.1126, 0.4124], ["O", 0.0626, 0.0272, 0.4281], ["O", 0.403, 0.6191, 0.8731], ["B", 0.1295, 0.4144, 0.5681], ["N", 0.9241, 0.385, 0.4866], ["O", 0.1203, 0.6249, 0.3995], ["N", 0.2663, 0.7843, 0.4382], ["N", 0.1173, 0.4268, 0.7363], ["O", 0.0136, 0.1832, 0.9629], ["B", 0.4522, 0.3538, 0.9496], ["N", 0.4609, 0.249, 0.4776], ["O", 0.2193, 0.9699, 0.5086], ["O", 0.1157, 0.8252, 0.8318], ["O", 0.5248, 0.2543, 0.9545], ["O", 0.4177, 0.2436, 0.732], ["Zn", 0.8444, 0.2166, 0.8206], ["O", 0.5765, 0.0256, 0.648], ["B", 0.9118, 0.1781, 0.6978], ["B", 0.7526, 0.8527, 0.8706], ["Zn", 0.4103, 0.6721, 0.7039], ["O", 0.7931, 0.6959, 0.6229], ["O", 0.3654, 0.8626, 0.9937], ["N", 0.5619, 0.683, 0.7337], ["O", 0.0953, 0.2706, 0.6178], ["B", 0.644, 0.7396, 0.8176], ["O", 0.7273, 0.3373, 0.8241], ["B", 0.5733, 0.6001, 0.7659], ["Zn", 0.5396, 0.877, 0.9245], ["Zn", 0.1443, 0.5032, 0.8524], ["N", 0.402, 0.8869, 0.6313], ["N", 0.8516, 0.9071, 0.9884], ["B", 0.9746, 0.8571, 0.5292], ["Zn", 0.3221, 0.3004, 0.8352], ["N", 0.9387, 0.0604, 0.9091], ["O", 0.4022, 0.5095, 0.6734], ["O", 0.4839, 0.3377, 0.8507], ["Zn", 0.0063, 0.4169, 0.6922], ["Zn", 0.5815, 0.1242, 0.4698], ["B", 0.0207, 0.1632, 0.613], ["Zn", 0.8255, 0.3125, 0.4488], ["N", 0.3092, 0.2175, 0.6073], ["Zn", 0.8386, 0.9096, 0.4599], ["O", 0.2826, 0.5809, 0.7344], ["Zn", 0.8139, 0.313, 0.6281], ["Zn", 0.1881, 0.9502, 0.4565], ["O", 0.0773, 0.5502, 0.4764], ["O", 0.9071, 0.1841, 0.5988], ["O", 0.8062, 0.9098, 0.6348], ["O", 0.8807, 0.3709, 0.9871], ["Zn", 0.1676, 0.8856, 0.728], ["B", 0.5946, 0.1606, 0.6453], ["B", 0.931, 0.486, 0.5885], ["N", 0.0851, 0.8182, 0.541], ["N", 0.4814, 0.0051, 0.7763], ["B", 0.2083, 0.2334, 0.6332], ["O", 0.266, 0.7081, 0.6087], ["O", 0.8163, 0.9536, 0.8576], ["N", 0.5407, 0.2451, 0.6716], ["O", 0.5511, 0.8202, 0.8099], ["B", 0.4784, 0.9233, 0.808], ["O", 0.023, 0.8033, 0.8933], ["O", 0.6113, 0.8209, 0.6227], ["O", 0.2036, 0.216, 0.6731]]}, "structure_after_r2scan": {"lattice_angstrom": [[10.88, 0.0, 0.0], [0.0, 10.88, 0.0], [0.0, 0.0, 34.753]], "sites_fractional": [["Si", 0.9854, 0.9797, 0.3929], ["Si", 0.2867, 0.2697, 0.3918], ["Si", 0.0207, 0.5255, 0.3885], ["Si", 0.2233, 0.738, 0.3933], ["Si", 0.5168, 0.0139, 0.3932], ["Si", 0.7226, 0.2229, 0.3996], ["Si", 0.4964, 0.4754, 0.3937], ["Si", 0.7716, 0.7752, 0.3923], ["Si", 0.1305, 0.373, 0.3544], ["Si", 0.3789, 0.1224, 0.3514], ["Si", 0.1226, 0.8757, 0.3507], ["Si", 0.3774, 0.6238, 0.3568], ["Si", 0.6301, 0.3649, 0.3527], ["Si", 0.8704, 0.1271, 0.3551], ["Si", 0.6254, 0.8757, 0.3523], ["Si", 0.8715, 0.6276, 0.3519], ["Si", 0.9996, 0.2493, 0.3153], ["Si", 0.2502, 0.0004, 0.3131], ["Si", 0.9982, 0.7496, 0.3127], ["Si", 0.2536, 0.5016, 0.3148], ["Si", 0.5018, 0.2487, 0.3129], ["Si", 0.7508, 0.0019, 0.3141], ["Si", 0.4986, 0.7478, 0.3148], ["Si", 0.7488, 0.4974, 0.3139], ["Si", 0.125, 0.125, 0.2739], ["Si", 0.375, 0.375, 0.2739], ["Si", 0.125, 0.625, 0.2739], ["Si", 0.375, 0.875, 0.2739], ["Si", 0.625, 0.125, 0.2739], ["Si", 0.875, 0.375, 0.2739], ["Si", 0.625, 0.625, 0.2739], ["Si", 0.875, 0.875, 0.2739], ["Si", 0.0, 0.0, 0.2348], ["Si", 0.25, 0.25, 0.2348], ["Si", 0.0, 0.5, 0.2348], ["Si", 0.25, 0.75, 0.2348], ["Si", 0.5, 0.0, 0.2348], ["Si", 0.75, 0.25, 0.2348], ["Si", 0.5, 0.5, 0.2348], ["Si", 0.75, 0.75, 0.2348], ["Si", 0.125, 0.375, 0.1957], ["Si", 0.375, 0.125, 0.1957], ["Si", 0.125, 0.875, 0.1957], ["Si", 0.375, 0.625, 0.1957], ["Si", 0.625, 0.375, 0.1957], ["Si", 0.875, 0.125, 0.1957], ["Si", 0.625, 0.875, 0.1957], ["Si", 0.875, 0.625, 0.1957], ["Si", 0.0, 0.25, 0.1565], ["Si", 0.25, 0.0, 0.1565], ["Si", 0.0, 0.75, 0.1565], ["Si", 0.25, 0.5, 0.1565], ["Si", 0.5, 0.25, 0.1565], ["Si", 0.75, 0.0, 0.1565], ["Si", 0.5, 0.75, 0.1565], ["Si", 0.75, 0.5, 0.1565], ["Si", 0.125, 0.125, 0.1174], ["Si", 0.375, 0.375, 0.1174], ["Si", 0.125, 0.625, 0.1174], ["Si", 0.375, 0.875, 0.1174], ["Si", 0.625, 0.125, 0.1174], ["Si", 0.875, 0.375, 0.1174], ["Si", 0.625, 0.625, 0.1174], ["Si", 0.875, 0.875, 0.1174], ["Si", 0.0, 0.0048, 0.08], ["Si", 0.2518, 0.2507, 0.075], ["Si", 0.0006, 0.504, 0.0763], ["Si", 0.2437, 0.753, 0.0775], ["Si", 0.4935, 0.0012, 0.0784], ["Si", 0.7461, 0.2575, 0.0804], ["Si", 0.5012, 0.4965, 0.0772], ["Si", 0.7479, 0.7478, 0.0784], ["Si", 0.1233, 0.3763, 0.035], ["Si", 0.3788, 0.124, 0.034], ["Si", 0.1136, 0.8828, 0.0384], ["Si", 0.3705, 0.6221, 0.0404], ["Si", 0.6292, 0.3726, 0.0366], ["Si", 0.875, 0.1352, 0.0447], ["Si", 0.6122, 0.8669, 0.0417], ["Si", 0.8751, 0.634, 0.0367], ["Si", 0.9688, 0.2693, 0.0002], ["Si", 0.2613, 0.9766, 0.9982], ["Si", 0.9549, 0.8034, 0.999], ["Si", 0.2619, 0.4953, 0.9975], ["Si", 0.5507, 0.2052, 0.9988], ["Si", 0.7462, 0.0022, 0.0132], ["Si", 0.4682, 0.7636, 0.0002], ["Si", 0.7728, 0.4868, 0.9989], ["Zn", 0.3232, 0.0673, 0.5915], ["O", 0.6539, 0.0979, 0.9872], ["N", 0.3994, 0.3661, 0.4126], ["O", 0.3424, 0.8291, 0.6947], ["Zn", 0.8024, 0.9533, 0.9351], ["O", 0.6968, 0.0119, 0.5519], ["N", 0.1982, 0.0674, 0.7271], ["O", 0.0156, 0.5049, 0.8992], ["Zn", 0.2807, 0.554, 0.633], ["B", 0.2041, 0.9159, 0.5402], ["B", 0.9897, 0.488, 0.4677], ["O", 0.4155, 0.0087, 0.9241], ["Zn", 0.073, 0.1843, 0.8259], ["O", 0.6676, 0.5238, 0.6467], ["B", 0.3622, 0.9091, 0.6659], ["O", 0.7091, 0.017, 0.4836], ["N", 0.693, 0.841, 0.9096], ["B", 0.4243, 0.3219, 0.5125], ["O", 0.3797, 0.4419, 0.5086], ["B", 0.9605, 0.4024, 0.5294], ["B", 0.9394, 0.1956, 0.9235], ["O", 0.0917, 0.233, 0.7639], ["B", 0.7542, 0.984, 0.52], ["Zn", 0.5568, 0.3999, 0.6575], ["N", 0.2746, 0.4356, 0.5725], ["B", 0.5194, 0.1942, 0.7106], ["B", 0.1721, 0.5241, 0.7087], ["N", 0.8827, 0.467, 0.63], ["O", 0.2242, 0.5722, 0.9586], ["Zn", 0.1509, 0.6922, 0.5657], ["N", 0.5035, 0.72, 0.9544], ["B", 0.2908, 0.0352, 0.848], ["B", 0.3327, 0.8261, 0.6005], ["O", 0.3242, 0.0301, 0.668], ["Zn", 0.0418, 0.9502, 0.9293], ["B", 0.3349, 0.3119, 0.5768], ["B", 0.5876, 0.6656, 0.4327], ["B", 0.0999, 0.7001, 0.6735], ["O", 0.07, 0.5203, 0.5898], ["B", 0.0834, 0.8092, 0.8636], ["O", 0.4106, 0.4073, 0.9166], ["O", 0.5936, 0.1026, 0.7277], ["B", 0.4807, 0.4044, 0.8835], ["O", 0.7323, 0.5432, 0.9586], ["B", 0.0871, 0.1376, 0.7369], ["B", 0.7642, 0.7936, 0.6203], ["O", 0.4353, 0.9411, 0.426], ["Zn", 0.6756, 0.6844, 0.9363], ["B", 0.2462, 0.102, 0.6893], ["N", 0.6409, 0.8993, 0.7383], ["N", 0.4815, 0.4892, 0.7677], ["O", 0.0791, 0.0609, 0.622], ["Zn", 0.5483, 0.3982, 0.8071], ["O", 0.8861, 0.2614, 0.68], ["N", 0.0701, 0.8154, 0.6793], ["N", 0.2106, 0.6308, 0.8218], ["O", 0.9781, 0.1094, 0.7214], ["B", 0.5532, 0.9006, 0.6309], ["O", 0.5947, 0.4619, 0.8854], ["B", 0.1655, 0.7476, 0.8021], ["B", 0.874, 0.0494, 0.8666], ["Zn", 0.3938, 0.4141, 0.7225], ["O", 0.2612, 0.6127, 0.5275], ["B", 0.3916, 0.2797, 0.4458], ["B", 0.2565, 0.661, 0.8607], ["N", 0.4748, 0.7168, 0.44], ["O", 0.7036, 0.725, 0.4313], ["O", 0.127, 0.336, 0.8475], ["Zn", 0.7899, 0.0521, 0.5952], ["O", 0.1716, 0.7319, 0.8832], ["O", 0.2376, 0.041, 0.8846], ["B", 0.3098, 0.5011, 0.5354], ["O", 0.6768, 0.1851, 0.6166], ["O", 0.8894, 0.4449, 0.56], ["Zn", 0.991, 0.9246, 0.6443], ["B", 0.9157, 0.4284, 0.8972], ["O", 0.9094, 0.3042, 0.9048], ["O", 0.3711, 0.9422, 0.8403], ["O", 0.8109, 0.477, 0.8802], ["B", 0.5957, 0.7871, 0.7354], ["O", 0.248, 0.3752, 0.7758], ["N", 0.8767, 0.8783, 0.4082], ["O", 0.0236, 0.777, 0.9578], ["O", 0.2109, 0.0019, 0.9512], ["O", 0.5958, 0.54, 0.4224], ["O", 0.7104, 0.768, 0.843], ["O", 0.6256, 0.6323, 0.7977], ["O", 0.2873, 0.206, 0.436], ["B", 0.7027, 0.4323, 0.8674], ["B", 0.402, 0.8179, 0.4361], ["N", 0.1383, 0.5806, 0.6713], ["Zn", 0.3779, 0.6248, 0.9307], ["Zn", 0.3332, 0.1038, 0.7642], ["Zn", 0.311, 0.5524, 0.7829], ["O", 0.0824, 0.3715, 0.5397], ["B", 0.296, 0.0157, 0.9195], ["O", 0.8498, 0.0476, 0.672], ["B", 0.564, 0.0019, 0.7514], ["Zn", 0.7147, 0.9821, 0.6956], ["O", 0.9595, 0.4702, 0.4274], ["N", 0.2926, 0.9114, 0.5722], ["O", 0.4183, 0.2726, 0.5492], ["B", 0.1471, 0.3474, 0.7534], ["Zn", 0.2121, 0.6665, 0.475], ["N", 0.8721, 0.913, 0.5149], ["B", 0.7792, 0.5566, 0.635], ["O", 0.2558, 0.1214, 0.8209], ["O", 0.3644, 0.3912, 0.983], ["Zn", 0.0805, 0.6374, 0.931], ["O", 0.2015, 0.7757, 0.7671], ["N", 0.9199, 0.1154, 0.8339], ["N", 0.6107, 0.1208, 0.4127], ["O", 0.0601, 0.0357, 0.4285], ["O", 0.356, 0.615, 0.8767], ["B", 0.139, 0.4329, 0.5687], ["N", 0.9225, 0.4006, 0.4905], ["O", 0.1214, 0.6297, 0.4009], ["N", 0.2618, 0.7999, 0.4381], ["N", 0.1047, 0.4193, 0.7216], ["O", 0.9984, 0.1998, 0.959], ["B", 0.4298, 0.353, 0.9519], ["N", 0.4648, 0.2578, 0.4793], ["O", 0.2251, 0.9861, 0.5093], ["O", 0.0958, 0.825, 0.8248], ["O", 0.5132, 0.2612, 0.9557], ["O", 0.4248, 0.2404, 0.7319], ["Zn", 0.8131, 0.2383, 0.8301], ["O", 0.5928, 0.0115, 0.65], ["B", 0.9038, 0.1441, 0.691], ["B", 0.7275, 0.8601, 0.8702], ["Zn", 0.4051, 0.661, 0.6972], ["O", 0.8119, 0.6779, 0.6259], ["O", 0.3577, 0.8648, 0.9933], ["N", 0.5473, 0.6763, 0.7323], ["O", 0.0946, 0.2792, 0.6211], ["B", 0.6189, 0.7407, 0.8183], ["O", 0.6983, 0.3596, 0.8342], ["B", 0.5524, 0.5986, 0.7658], ["Zn", 0.5237, 0.8783, 0.9248], ["Zn", 0.1067, 0.5027, 0.848], ["N", 0.4241, 0.8747, 0.6298], ["N", 0.8462, 0.9117, 0.9876], ["B", 0.9775, 0.8753, 0.53], ["Zn", 0.2864, 0.3083, 0.8285], ["N", 0.9085, 0.0758, 0.9079], ["O", 0.4091, 0.4969, 0.6687], ["O", 0.4424, 0.3485, 0.8507], ["Zn", 0.9965, 0.4072, 0.6756], ["Zn", 0.5802, 0.1277, 0.4715], ["B", 0.0255, 0.1678, 0.6122], ["Zn", 0.8275, 0.3257, 0.4514], ["N", 0.3106, 0.2312, 0.6078], ["Zn", 0.8414, 0.9128, 0.4602], ["O", 0.2743, 0.5693, 0.7273], ["Zn", 0.8102, 0.299, 0.6272], ["Zn", 0.1886, 0.9652, 0.4575], ["O", 0.0649, 0.576, 0.4798], ["O", 0.9138, 0.1835, 0.5961], ["O", 0.8431, 0.8879, 0.614], ["O", 0.8737, 0.3786, 0.9885], ["Zn", 0.1756, 0.8746, 0.7224], ["B", 0.6043, 0.1467, 0.6455], ["B", 0.9441, 0.4808, 0.5937], ["N", 0.0882, 0.839, 0.5429], ["N", 0.4729, 0.0063, 0.78], ["B", 0.2106, 0.2393, 0.6342], ["O", 0.2803, 0.7105, 0.6048], ["O", 0.7769, 0.9695, 0.8579], ["N", 0.5531, 0.23, 0.6728], ["O", 0.5167, 0.8121, 0.814], ["B", 0.4552, 0.9216, 0.8105], ["O", 0.9973, 0.8627, 0.8838], ["O", 0.6375, 0.8127, 0.6218], ["O", 0.2135, 0.2122, 0.6732]]}, "definitions": "The barrier for holes is the channel's valence edge less the insulator's, and that for electrons is the insulator's conduction edge less the channel's. By our own rule, the glass's valence edge passes over one filled level for every 20 anions, which in oxides usually puts it 0.2 to 0.7 eV under the highest, and with nitrogen can put it further. Its conduction edge passes over up to as many empty levels that are spread over fewer than ten atoms.", "run_times": ["r²SCAN and HSE06 on the channel's crystal in our DFT code (8 atoms): 26 s on 16 vCPUs (Intel Xeon).", "melt, quench and vibrations of the glass with PET-MAD, 6 runs (145 atoms): 1,490 to 4,319 s each on 4 vCPUs (AMD EPYC, Intel Xeon).", "r²SCAN relaxation of the glass in our DFT code, 6 runs (145 atoms): 373 to 1,605 s each on 16 vCPUs (AMD EPYC, Intel Xeon).", "levels of the glass in our DFT code, once with HSE06 and twice with dielectric-dependent PBE0, 6 runs (145 atoms): 395 to 650 s each on 16 vCPUs (AMD EPYC, Intel Xeon).", "melt and quench of the insulator on the channel with PET-MAD, 10 runs (262 atoms): 1,441 to 2,461 s each on 16 vCPUs (AMD EPYC).", "r²SCAN relaxation of the stack in our DFT code, 10 runs (262 atoms): 162 to 548 s each on 16 vCPUs (AMD EPYC, Intel Xeon)."]}